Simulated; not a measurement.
{"series": "About 7.5 foreign atoms per nm² between two crystals of Al3Nb(112)", "what_changes": "their element", "about": "These values are gathered from the members' own records, and the series may have further members that aren't given here. A pair of members is compared in the methods that have both. The methods disagree on it if two put it in opposite orders, each by more than any stated margin, and it's otherwise too close to tell if one is within that margin. Signs are counted likewise. A percentage is null where the mean size is within the margin. Agreement between methods doesn't show that they're right.", "quantities": [{"quantity": "the specific resistance at 300 K, in fΩ m²", "methods_and_checks": ["Landauer transmission at zero bias between perfect leads, by plane-wave DFT, with every method on one structure. The value is 1/G − (1/G₁ + 1/G₂)/2, where G₁ and G₂ are the ballistic conductances of the two leads alone. A join with foreign atoms is in the lowest form that was found with the conductors' faces free to rearrange, and not as a process would leave it. Leads of one conductor are aligned or twinned, so their clean join has no ordinary grain boundary and little or no resistance, whereas two conductors' has its own. Its values can differ twofold between nearly tied forms, or between repeats. This method missed its lab check. On sharp joins of 27 pairs of elemental metals, the main method differed from the resistances measured in cold, mostly sputtered multilayers by a factor of 1.8 on average, with 16 too high, and several off by over threefold. A magnet counted by a quarter of the sum of its two spins' resistances. Without the 4 pairs that mix most in those samples the mean factor was 1.6. Where two pairs' measurements differ by over 75%, it ordered them rightly 83% of the time. Through a layer of h-BN it was many orders of magnitude under the one measurement, whose transferred sheet may not have been in clean contact. We found no usable measurement for a conducting liner, a residue or a compound's join."], "members": [{"member": "Cl", "note": "It has 7.3 per nm². From the bottom up, the repeat's layers of atoms around the Cl are 9 Al + 3 Nb / 6 Cl / 9 Al + 3 Nb, with 2.4 and 2.5 Å between their mean heights. One plane there is crossed by no bond of under 3.12 Å between the leads' atoms. In r²SCAN, PBEsol and LAK: a crystal has few channels. Other forms, in r²SCAN: 29.6 (0.00 J/m² higher) and 24.1 (0.05 J/m² higher).", "r²SCAN": 31.3, "PBEsol": 29.0, "LAK": 32.2}, {"member": "F", "note": "It has 7.3 per nm². From the bottom up, the repeat's layers of atoms around the F are 9 Al + 3 Nb / 9 Al + 3 Nb / 1 F / 6 Al + 5 F + 2 Nb (over 0.9 Å) / 9 Al + 3 Nb / 9 Al + 3 Nb, with 2.3, 1.1, 1.5, 2.3 and 2.3 Å between their mean heights. The plane there that the fewest bonds between the leads' atoms cross has 48% as many as in the lower crystal, counting a bond as fading from 2.79 to 3.12 Å. In r²SCAN, PBEsol and LAK: a crystal has few channels. Other forms, in r²SCAN: 16.6 (0.01 J/m² higher, and with moments of up to 0.5 μB) and 16.9 (0.02 J/m² higher, and with moments of up to 0.5 μB).", "r²SCAN": 14.3, "PBEsol": 13.0, "LAK": 16.3}, {"member": "O", "note": "It has 7.3 per nm². From the bottom up, the repeat's layers of atoms around the O are 9 Al + 3 Nb / 9 Al + 3 Nb / 1 O / 9 Al + 5 O + 3 Nb (over 1.0 Å) / 9 Al + 3 Nb, with 2.3, 0.8, 1.6 and 2.5 Å between their mean heights. The plane there that the fewest bonds between the leads' atoms cross has 42% as many as in the lower crystal, counting a bond as fading from 2.79 to 3.12 Å. r²SCAN's resistance is with spin, and with moments of up to 0.5 μB at or near the join. Without spin the same structure has 14.3 fΩ m² (22% more). PBEsol and LDA lost those moments, which may be an artefact of r²SCAN, so the value without spin is the one to compare across methods. In r²SCAN, PBEsol and LDA: a crystal has few channels. In PBEsol and LDA: some or all of the moments that the run started with faded. The largest moment between the leads is 0.5 μB in r²SCAN, 0.1 μB in PBEsol and 0.0 μB in LDA. Other forms, in r²SCAN: 11.6 (0.02 J/m² higher, and with no moments) and 18.5 (0.03 J/m² higher, and with no moments).", "r²SCAN": 11.7, "PBEsol": 11.0, "LDA": 11.1}], "agreement": {"margin": 0.02, "all methods": {"on_each_member's_sign": {"agree": 3, "disagree": 0}, "on_each_pair's_order": {"agree": 3, "disagree": 0}}, "PBEsol against r²SCAN": {"on_each_member's_sign": {"agree": 3, "disagree": 0}, "on_each_pair's_order": {"agree": 3, "disagree": 0}, "mean_difference": -1.43, "mean_absolute_difference_as_percent_of_the_mean_size": 7.5, "mean_absolute_difference_in_changes_between_members_as_percent_of_their_mean_size": 8.2}, "LAK against r²SCAN": {"on_each_member's_sign": {"agree": 2, "disagree": 0}, "on_each_pair's_order": {"agree": 1, "disagree": 0}, "mean_difference": 1.45, "mean_absolute_difference_as_percent_of_the_mean_size": 6.4, "mean_absolute_difference_in_changes_between_members_as_percent_of_their_mean_size": 6.5}}}, {"quantity": "the least work of separation that was found, with the foreign atoms free to take either face, in J/m²", "methods_and_checks": ["Plane-wave DFT, at 0 K, with the other methods as single points. A join with foreign atoms is in the lowest form that was found with the conductors' faces free to rearrange, and not as a process would leave it. Leads of one conductor are aligned or twinned, so their clean join has no ordinary grain boundary and little or no resistance, whereas two conductors' has its own. Its values can differ twofold between nearly tied forms, or between repeats. The work of separation is the least that was found for a cut at the join, with the foreign atoms free to take any place on either face, so a fast crack may need more. The leads' atoms only relax after each such move, though that can rebuild a face. None comes from or goes to the bulk on parting, so the faces keep any vacancies of the join. Works of adhesion missed our lab check, on 12 similar pairs, nearly all with Cu. Clean cells at 0 K differed from the measurements, most of which were made hot, by 99% of their size on average (10 too high)."], "members": [{"member": "Cl", "note": "It has 7.3 per nm². From the bottom up, the repeat's layers of atoms around the Cl are 9 Al + 3 Nb / 6 Cl / 9 Al + 3 Nb, with 2.4 and 2.5 Å between their mean heights. One plane there is crossed by no bond of under 3.12 Å between the leads' atoms. A small or negative work, as in RPBE, is unsure, since these methods have no long-range dispersion and only r²SCAN relaxed the gap.", "r²SCAN": 0.27, "PBEsol": 0.39, "RPBE": 0.04}, {"member": "F", "note": "It has 7.3 per nm². From the bottom up, the repeat's layers of atoms around the F are 9 Al + 3 Nb / 9 Al + 3 Nb / 1 F / 6 Al + 5 F + 2 Nb (over 0.9 Å) / 9 Al + 3 Nb / 9 Al + 3 Nb, with 2.3, 1.1, 1.5, 2.3 and 2.3 Å between their mean heights. The plane there that the fewest bonds between the leads' atoms cross has 48% as many as in the lower crystal, counting a bond as fading from 2.79 to 3.12 Å. On parting, 1 Al of the leads moved by over 1 Å (up to 1.6), and the work includes whatever that rebuilding gains.", "r²SCAN": 1.33, "PBEsol": 1.5, "RPBE": 0.95}, {"member": "O", "note": "It has 7.3 per nm². From the bottom up, the repeat's layers of atoms around the O are 9 Al + 3 Nb / 9 Al + 3 Nb / 1 O / 9 Al + 5 O + 3 Nb (over 1.0 Å) / 9 Al + 3 Nb, with 2.3, 0.8, 1.6 and 2.5 Å between their mean heights. The plane there that the fewest bonds between the leads' atoms cross has 42% as many as in the lower crystal, counting a bond as fading from 2.79 to 3.12 Å.", "r²SCAN": 1.84, "PBEsol": 2.0, "RPBE": 1.34}], "agreement": {"margin": 0.05, "all methods": {"on_each_member's_sign": {"agree": 2, "disagree": 0, "too_close_to_tell": 1}, "on_each_pair's_order": {"agree": 3, "disagree": 0}}, "PBEsol against r²SCAN": {"on_each_member's_sign": {"agree": 3, "disagree": 0}, "on_each_pair's_order": {"agree": 3, "disagree": 0}, "mean_difference": 0.15, "mean_absolute_difference_as_percent_of_the_mean_size": 13.1, "mean_absolute_difference_in_changes_between_members_as_percent_of_their_mean_size": 3.2}, "RPBE against r²SCAN": {"on_each_member's_sign": {"agree": 2, "disagree": 0, "too_close_to_tell": 1}, "on_each_pair's_order": {"agree": 3, "disagree": 0}, "mean_difference": -0.37, "mean_absolute_difference_as_percent_of_the_mean_size": 32.3, "mean_absolute_difference_in_changes_between_members_as_percent_of_their_mean_size": 17.2}}}]}